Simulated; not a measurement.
{"formula": "Nb2S2ICl", "space_group": "Imm2", "property": "relaxed structure and formation energy", "method": {"name": "r²SCAN", "program": "dft", "known_error": "On oxides and halides in our tests, it missed measured formation enthalpies by 0.07 eV per atom and volumes by 1% on average. Its competing phases and elements may have used any of our builds. Put on one zero, their energies agreed within 0.13 meV per atom in nine of ten, but about one magnetic run in fifty ended in another state."}, "notes": ["A learned potential took the relaxation's first steps, and DFT finished it. No distortion of lower symmetry was looked for, except any that an order of spins or orbitals brings, so the crystal may be unstable against one.", "The values with spin–orbit coupling rest on a further run, with no atom moved. All the others leave it out.", "The hull is built from a list of measured and predicted phases of these elements, in the same method. Most of those were relaxed by a learned potential and then loosely by DFT, which in a few left the potential's cell as it was.", "In our tests the cohesive energies of 22 transition metals missed by 0.4 eV per atom on average, and a compound carries its elements' errors in proportion.", "A label such as Nb1 counts that element's sites, in the structure's order.", "The formation energy is relative to bcc Nb, orthorhombic S₈, solid I₂ and Cl₂ molecules.", "Our list of phases has no other structure of this formula, so none was compared."], "caution": "Some of these results are doubtful; see the notes after them.", "structure": {"cell": {"a": 7.486, "b": 7.422, "c": 10.136}, "sites": [["Nb", "4c", 0.2176, 0, 0], ["Nb", "4d", 0, 0.1846, 0.1939], ["S", "4c", 0.265, 0, 0.2329], ["S", "4d", 0, 0.2304, 0.9589], ["I", "4c", 0.2514, 0, 0.7054], ["Cl", "4d", 0, 0.277, 0.4611]], "relaxed_in": "r²SCAN", "before_relaxation": {"source": "a calculated one, made by putting other elements into a structure from the Materials Project or the Crystallography Open Database and relaxing it with the learned potential PET-OMat", "space_group": "Imm2", "cell": {"a": 7.395, "b": 7.522, "c": 10.449}, "sites": [["Nb", "4c", 0.2068, 0, 0], ["Nb", "4d", 0, 0.1937, 0.1992], ["S", "4c", 0.2595, 0, 0.2291], ["S", "4d", 0, 0.2448, 0.9708], ["I", "4c", 0.2459, 0, 0.715], ["Cl", "4d", 0, 0.2781, 0.4604]]}}, "values": {"formation_energy_eV_per_atom": -1.231, "energy_above_hull_meV_per_atom": 33, "cohesive_energy_eV_per_atom": 4.79, "band_gap_eV": 0.34, "gap_is_direct": true, "least_direct_gap_eV": 0.34, "density_g_per_cm3": 4.86, "volume_Å3_per_atom": 23.47, "magnetic_order": "none", "formation_energy_with_spin_orbit_eV_per_atom": -1.227, "band_gap_with_spin_orbit_eV": 0.33, "least_direct_gap_with_spin_orbit_eV": 0.33, "dimensions_of_bonding": 3, "is_polar": true, "nearest_neighbours_Å": {"Nb–S": 2.39, "Nb–Cl": 2.71, "Nb–I": 2.99}, "neighbours": {"Nb1": "3 S (1 at 2.39 and 2 at 2.40 Å), 2 Cl at 2.71 Å, 2 Nb at 2.90 Å and 1 I at 3.00 Å [NbS₃Cl₂I octahedron, angles 75 to 106°]", "Nb2": "3 S (1 at 2.41 and 2 at 2.44 Å), 3 Nb (1 at 2.74 and 2 at 2.90 Å), 1 Cl at 2.79 Å and 2 I at 2.99 Å [NbS₃ClI₂ octahedron, angles 77 to 109°]", "S1": "3 Nb (1 at 2.39 and 2 at 2.44 Å)", "S2": "3 Nb (2 at 2.40 and 1 at 2.41 Å)", "I": "3 Nb (2 at 2.99 and 1 at 3.00 Å)", "Cl": "3 Nb (2 at 2.71 and 1 at 2.79 Å)"}, "lowest_mixture_of_other_formulas": [{"formula": "Nb2S3", "space_group": "P6_322", "share_of_atoms": 0.476, "formation_energy_eV_per_atom": -1.341, "structure_is_from": "our own calculations"}, {"formula": "Nb3SCl7", "space_group": "P3m1", "share_of_atoms": 0.262, "formation_energy_eV_per_atom": -1.604, "structure_is_by_analogy": true}, {"formula": "Nb3SI7", "space_group": "P2_1/c", "share_of_atoms": 0.262, "formation_energy_eV_per_atom": -0.783, "structure_is_from": "the Materials Project"}], "energy_above_that_mixture_meV_per_atom": 33}, "notes_on_the_results": {"notes": ["With a gap as narrow as this crystal's, r²SCAN can put the wrong valley lowest, as it does in Ge.", "Through its 3 S, 1 I and 2 Cl, Nb1 shares edges with 6 Nb. Through its 3 S, 2 I and 1 Cl, Nb2 shares edges with 6 Nb.", "No lower state came from starting with parallel or opposed spins.", "The band gap is direct, at the zone-boundary point k = (0, 0, 1). Here k is in the reciprocal axes of the conventional cell.", "Spin–orbit coupling changes the gap by at most a third, and on average narrows the direct gaps by under a third of the least one, so the bands are taken not to be inverted by it.", "In r²SCAN, a gap as narrow as this crystal's is often half the real one, or less."]}, "run_times": {"relaxation_and_ground_state": ["The learned potential PET-MAD, first guess at the structure, which DFT may not use (12 atoms): 15 s on 4 vCPUs (AMD EPYC).", "r²SCAN single point, 11 runs: from 15 s (12 atoms, 48 k-points, light settings) to 68 s (24 atoms, 24 k-points, spin-polarised, light settings) on 4 vCPUs (Intel Xeon), summing to 6.5 min.", "r²SCAN single point, 4 runs (spin-polarised, light settings): from 13 s (12 atoms, 48 k-points) to 23 s (24 atoms, 32 k-points) on 16 vCPUs (Intel Xeon), summing to 75 s.", "r²SCAN relaxation (12 atoms, 4×4×4 k-mesh, 8 steps): 50 s on 4 vCPUs (Intel Xeon).", "r²SCAN single point with band energies (12 atoms, 72 k-points, bands at 97 k-points): 22 s on 16 vCPUs (Intel Xeon).", "r²SCAN single point with band energies (12 atoms, 72 k-points, bands at 4 k-points): 19 s on 4 vCPUs (Intel Xeon).", "r²SCAN+SOC single point with band energies, 2 runs (12 atoms, 48 k-points): 23 s (bands at 10 k-points) and 49 s (with a search for the band edges over many further k-points) on 16 vCPUs (Intel Xeon).", "Together these used 77 vCPU-minutes."]}}